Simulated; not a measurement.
{"formula": "K2CuNbS4", "space_group": "Fddd", "property": "relaxed structure and ground state", "method": {"name": "BEEF-vdW", "program": "VASP 6.6.1", "in_general": "The crystal is relaxed with density functional theory in VASP, a plane-wave PAW code, using BEEF-vdW, a nonlocal van der Waals functional that was trained on molecules, solids and surfaces, with spin. DFT starts from a learned potential's guess (PET-MAD or PET-OMat) where that lies near the starting structure, and from the starting structure too where the guess goes far. A few collinear magnetic orders are tried wherever a moment survives, and the relaxation keeps the starting symmetry unless such an order lowers it. All this is at 0 K, for perfectly ordered crystals, without zero-point energy, spin–orbit coupling or a Hubbard U. VASP gives the energies, forces and stresses, and our own optimiser moves the atoms and the cell, with the stress corrected for the finite cutoff."}, "values": {"volume_Å3_per_atom": 27.77, "density_g_per_cm3": 2.71, "formation_energy_eV_per_atom": -1.112, "band_gap_eV": 2.04, "least_direct_gap_eV": 2.17, "magnetic_order": "none"}, "structure": {"origin_choice": 2, "cell": {"a": 5.609, "b": 13.439, "c": 23.58}, "sites": [["K", "16g", 0.125, 0.125, 0.4467], ["Cu", "8a", 0.125, 0.125, 0.125], ["Nb", "8b", 0.125, 0.125, 0.625], ["S", "32h", 0.1144, 0.2757, 0.9303]], "relaxed_in": "BEEF-vdW", "starting_structure": "a measured one from the Crystallography Open Database", "before_relaxation": {"space_group": "Fddd", "origin_choice": 2, "cell": {"a": 5.585, "b": 13.132, "c": 23.126}, "sites": [["K", "16g", 0.125, 0.125, 0.4465], ["Cu", "8a", 0.125, 0.125, 0.125], ["Nb", "8b", 0.125, 0.125, 0.625], ["S", "32h", 0.1139, 0.274, 0.931]]}}, "measured": ["Measured at an unlisted temperature: a = 5.585 Å, b = 13.132 Å and c = 23.126 Å (Zeitschrift für Kristallographie 211, 931, 1996; COD 8103944). The relaxed volume is 4.8% larger. In the measured cell, the relaxed fractional coordinates put every atom within 0.03 Å of its measured place."], "notes_on_the_results": {"notes": ["Relaxed K₂CuNbS₄: space group Fddd, 16 atoms in the primitive cell, 27.77 Å³ per atom, 2.71 g/cm³", "Neighbours: K has 8 S at 3.43 to 3.62 Å. Cu has 4 S at 2.37 Å and 2 Nb at 2.80 Å [CuS₄ tetrahedron, angles 104 to 113°]. Nb has 4 S at 2.30 Å and 2 Cu at 2.80 Å [NbS₄ tetrahedron]. S has 1 Nb at 2.30 Å, 1 Cu at 2.37 Å (Nb–S–Cu 74°) and 4 K at 3.43 to 3.62 Å.", "Formation energy: −1.112 eV per atom, from bcc K (space group Im-3m), fcc Cu (space group Fm-3m), bcc Nb (space group Im-3m) and orthorhombic S₈ (space group Fddd).", "Magnetism: no moments survive from a start with parallel spins.", "Band gap (BEEF-vdW): 2.04 eV, indirect, from a point near k = (0.48, 0, 0) to the zone-boundary point k = (0, 0, 1). The least direct gap is 2.17 eV, at a point near k = (0.47, 0, 0). Here k is in the reciprocal axes of the conventional cell."]}, "run_times": {"this_calculation": ["VASP, BEEF-vdW single point, 2 runs (16 atoms): 1.8 min (15 k-points, spin-polarised, light settings) and 2.6 min (48 k-points) on 32 vCPUs.", "The learned potential PET-OMat, finite-difference Hessian to precondition DFT's relaxation (16 atoms): 10 s on 4 vCPUs (AMD EPYC).", "VASP, BEEF-vdW relaxation (16 atoms, 15 k-points, 3 steps): 3.5 min on 32 vCPUs (AMD EPYC).", "VASP, BEEF-vdW single point with band energies (16 atoms, 20 k-points, bands at 88 k-points): 5.4 min on 32 vCPUs (AMD EPYC).", "Together these used 7.1 vCPU-hours."]}}